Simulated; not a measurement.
{"subject": "A step of wet etching: the Ge–O bond of Ge(GeH₃)(OH)₂–OGeH₃, attacked in water by H₃O⁺ (hydrolysis), with 3 further water molecules", "context": "The cluster is a free molecule that stands for one site of germanium's native oxide, with no lattice to hold it. The etchant is met in acid baths. Clusters and etchants are crossed systematically, so this needn't be a workable etch, and one step's rate isn't a film's etch rate.", "cluster_smiles": "[OH][Ge:1]([OH])([GeH3])[O:2][GeH3]", "etchant_smiles": "[OH3+:3]", "numbered_atoms": "1 is the centre, 2 leaves it, and 3 or an atom like it attacks. Protons on N, O, S and halogens are free to move, so the names are of the starting forms.", "total_charge": 1, "method": {"search": "A learned potential (OrbMol-v2), with a correction for the solvent that we fitted to DFT, searched at random for the complexes, intermediates and saddles, with protons passing directly or by way of the other molecules. It kept only paths on which the named etchant breaks the named bond, though a water may bind the centre too, and which leave the cluster's other bonds whole. So an attack by another of the molecules, on another bond or on a capping group may be faster. Most of that search ran on a quicker network that we taught to copy the potential, which then refined the lowest. All structures are closed shells, so no path by way of radicals, or of the solid's own electrons and holes, was searched.", "structures_and_vibrations": "B3LYP-D4 in PySCF, in a C-PCM continuum of water with SMD's radii (but at least 2 Å for metals), then converged the lowest candidates, followed each saddle downhill to both its ends by relaxations in short steps, and gave the vibrations, by differences of its forces. Its basis is def2-SVP on H to F, and def2-TZVP on heavier atoms without the main groups' f functions, with diffuse functions on N, chalcogens and halogens. Every structure, vibration and energy here is from DFT or beyond. ", "energies": "Final energies are single points by PySCF, in the def2-TZVPD basis with density fitting, in SMD's continuum of water at 25 °C, with SMD18's radii for Br and I and at least 2 Å for each metal. Elements past Kr have def2's scalar-relativistic core potentials, and there is no other relativity, no spin–orbit coupling and no counterpoise correction. The second continuum is C-PCM, with 1.2 times the van der Waals radii (1.32 Å for H, and at least 2.4 Å for metals) and no surface tensions. The values in a vacuum are on the same structures. There most ions with two or more negative charges don't bind their last electrons, which only the basis holds in. CCSD(T) is a composite estimate of its basis limit in a vacuum, with ωB97M-V's solvation energy added: Hartree–Fock in quadruple zeta, MP2's correlation extrapolated from triple and quadruple zeta (both by PySCF), and Psi4's DLPNO-CCSD(T) less its local MP2 in triple zeta, with its normal cut-offs, but for a tight one on pairs and looser ones on triples. The bases are jun-cc-pV(n+d)Z for H, B to F and Al to Cl, cc-pwCVnZ for the d block, and aug-cc-pwCVnZ less its highest diffuse shell for the heavier p block, with core potentials from Cu on. The d block's outer cores and the heavier p block's d shells are correlated, and other cores are frozen. On 14 small reactions of ours, the local approximation was 0.014 eV (0.6% of their mean size) from canonical CCSD(T) on average, and at most 0.04 eV (3%), and bound every complex a little too weakly.", "charges_and_bond_orders": "Charges, Wiberg's bond orders (both in intrinsic atomic orbitals) and frontier levels are ωB97M-V's in SMD. Atoms are numbered by their lines in that point's own structure, and angles are in degrees.", "free_energies": "A free energy adds to each method's energy the zero-point and thermal terms of a rigid rotor and harmonic oscillator, with Grimme's free-rotor entropy for soft modes, at 1 mol/L. Each state is the lowest arrangement that was found for it, with no symmetry number or entropy of conformers, so values are for one bond. Changes of conformer and of hydrogen bonds, the moves of protons away from an intermediate's centre or within the reactants' and products' complexes, and a metal's uptake of water are all taken to be fast.", "barriers_and_rates": "The barrier is the largest rise in free energy along the path, from the separate reactants, their complex, or any intermediate that is reached before that rise's top. B3LYP-D4, with estimated thermal terms, judges which minima off the path are so reached. But where such a minimum seemed deep enough to raise the barrier, and its way in lay within about 30 kJ/mol of that top, ωB97M-V at 25 °C settles it for all methods. Every method's barrier is along the path that is lowest by ωB97M-V, which needn't be its own lowest. Rates are Eyring's, with no tunnelling or recrossing. The continuum is that of pure water at 25 °C at every temperature, which is a rough stand-in for a hot or concentrated bath, and its own entropy is counted in the energy. Bringing molecules together costs a gas's entropy here, so a barrier from the separate reactants probably grows too fast with temperature, by roughly 15 kJ/mol in 100 K, and these rates give no reliable activation energy."}, "known_errors": "These calculations missed their check against measurements, in every method. On 31 measured rates of molecules in water, ωB97M-V's barriers are 13 kJ/mol (17%) off on average, which is over a hundredfold in rate. It orders 49 of 53 clearly different pairs of molecules' rates rightly, but its differences are about as far off as the measured ones are large. Against 19 etch rates of Si, Ge and their compounds, each taken as one site's barrier, it's 27 kJ/mol (30%) off, and orders only 16 of 21 clear pairs rightly, so it doesn't predict selectivities. Its 22 activation energies are 30 kJ/mol (51%) too low on average. No molecule tested an oxidation, fluoride's attack on Si, or any bond of Si or Ge but Si–O, and nothing tested HfO₂, ZrO₂, a low-k film or any III–V compound but AlN. H₃O⁺ has to stay beside the bond, and one of its own few waters attacks, so its barrier is probably higher than in a bath. Water's own path also runs in such a bath, so a barrier above water's doesn't mean that this etchant slows the step. In our own tests, three new searches in place of the one, with an earlier and less thorough way of following them up, moved 102 barriers by 4 kJ/mol (6%) on average, 13 of them by over 10, and by at most 26. Converging and vibrating the structures again in a triple-zeta basis on every atom moved 21 smaller cases' barriers by 1.2 kJ/mol (1.4%) on average, and by at most 4. The forces leave out the grid's response. Adding it, on a finer grid, moved 34 structures' free energies by 0.3 kJ/mol on average (0.4% of a typical barrier), and by at most 3.", "separate_reactants": {"about": "The zero of every level is the cluster alone at 1 mol/L, and the etchant together with its waters at 1 mol/L, each in the continuum.", "cluster": {"centre": "Ge2", "centre's_charge": 1.36, "centre's_neighbours": [{"atoms": "Ge2–O5", "group": "O(Ge), which leaves", "length_ang": 1.791, "bond_order": 0.76, "charge": -0.95, "hydrogen_bonds_accepted": 0}, {"atoms": "Ge2–O1", "group": "OH", "length_ang": 1.803, "bond_order": 0.75, "charge": -0.88, "hydrogen_bonds_accepted": 0, "angle_from_the_leaving_atom": 104}, {"atoms": "Ge2–O3", "group": "OH", "length_ang": 1.807, "bond_order": 0.74, "charge": -0.89, "hydrogen_bonds_accepted": 0, "angle_from_the_leaving_atom": 107}, {"atoms": "Ge2–Ge4", "group": "GeH₃", "length_ang": 2.442, "bond_order": 0.89, "charge": 0.25, "angle_from_the_leaving_atom": 115}], "highest_filled_eV": -9.857, "lowest_empty_eV": 0.754}, "etchant_with_its_waters": {"molecules": "H₃O⁺ + 3 H₂O", "highest_filled_eV": -12.24, "imaginary_modes_counted_as_real_per_cm": ["30i"]}}, "mechanism": "associative: the centre takes a new group, and the bond breaks afterwards", "lowest_path_found": [{"point": "the reactants' complex", "molecules": "Ge₃H₈O₃ + H₃O⁺ + 3 H₂O", "free_energy_at_25_C_kJ_per_mol": {"ωB97M-V": 17.3, "PBE0-D3(BJ)": 8.9, "r²SCAN-D4": 9.8, "LC-ωPBE-D3(BJ)": 17.5, "ωB97M-V in C-PCM": 17.4}, "energy_without_thermal_terms_by_ωB97M-V_kJ_per_mol": -54.5, "centre": "Ge2", "centre's_charge": 1.34, "centre's_neighbours": [{"atoms": "Ge2–O5", "group": "O(Ge), which leaves", "length_ang": 1.789, "bond_order": 0.76, "charge": -0.91, "hydrogen_bonds_accepted": 1}, {"atoms": "Ge2–O1", "group": "OH", "length_ang": 1.814, "bond_order": 0.73, "charge": -0.83, "hydrogen_bonds_accepted": 1, "angle_from_the_leaving_atom": 101}, {"atoms": "Ge2–O3", "group": "OH", "length_ang": 1.815, "bond_order": 0.71, "charge": -0.84, "hydrogen_bonds_accepted": 1, "angle_from_the_leaving_atom": 100}, {"atoms": "Ge2–Ge4", "group": "GeH₃", "length_ang": 2.441, "bond_order": 0.9, "charge": 0.29, "angle_from_the_leaving_atom": 117}], "imaginary_modes_counted_as_real_per_cm": ["33i", "19i"]}, {"point": "saddle 1", "what": "Between the two ends of its descents, Ge2–O10 forms and H19 moves from O7 to O5.", "unstable_mode_per_cm": "470i", "that_mode_mostly_changes": ["O5–H19", "O7–H19"], "free_energy_at_25_C_kJ_per_mol": {"ωB97M-V": 37.6, "PBE0-D3(BJ)": 39.6, "r²SCAN-D4": 34.1, "LC-ωPBE-D3(BJ)": 42.8, "ωB97M-V in C-PCM": 39.7}, "energy_without_thermal_terms_by_ωB97M-V_kJ_per_mol": -26.9, "centre": "Ge2", "centre's_charge": 1.31, "centre's_neighbours": [{"atoms": "Ge2–O5", "group": "O(Ge), which leaves", "length_ang": 1.846, "bond_order": 0.65, "charge": -0.84, "hydrogen_bonds_accepted": 1}, {"atoms": "Ge2–O1", "group": "OH", "length_ang": 1.799, "bond_order": 0.76, "charge": -0.87, "hydrogen_bonds_accepted": 0, "angle_from_the_leaving_atom": 94}, {"atoms": "Ge2–O3", "group": "OH", "length_ang": 1.82, "bond_order": 0.71, "charge": -0.83, "hydrogen_bonds_accepted": 1, "angle_from_the_leaving_atom": 96}, {"atoms": "Ge2–Ge4", "group": "GeH₃", "length_ang": 2.44, "bond_order": 0.91, "charge": 0.31, "angle_from_the_leaving_atom": 114}, {"atoms": "Ge2–O10", "group": "OH₂", "length_ang": 2.774, "bond_order": 0.09, "charge": -0.79, "hydrogen_bonds_accepted": 0, "angle_from_the_leaving_atom": 164}], "other_changing_bonds": [{"atoms": "O5–H19", "length_ang": 1.254, "bond_order": 0.38}, {"atoms": "O7–H19", "length_ang": 1.17, "bond_order": 0.46}]}, {"point": "intermediate 1", "what": "an adduct", "molecules": "Ge₃H₁₁O₄⁺ + 3 H₂O", "free_energy_at_25_C_kJ_per_mol": {"ωB97M-V": 36.1, "PBE0-D3(BJ)": 43.6, "r²SCAN-D4": 38.8, "LC-ωPBE-D3(BJ)": 45.8, "ωB97M-V in C-PCM": 37.3}, "energy_without_thermal_terms_by_ωB97M-V_kJ_per_mol": -42.2, "centre": "Ge2", "centre's_charge": 1.3, "centre's_neighbours": [{"atoms": "Ge2–O5", "group": "OH(Ge), which leaves", "length_ang": 1.964, "bond_order": 0.48, "charge": -0.78, "hydrogen_bonds_accepted": 0}, {"atoms": "Ge2–O1", "group": "OH", "length_ang": 1.8, "bond_order": 0.77, "charge": -0.86, "hydrogen_bonds_accepted": 0, "angle_from_the_leaving_atom": 87}, {"atoms": "Ge2–O3", "group": "OH", "length_ang": 1.819, "bond_order": 0.71, "charge": -0.83, "hydrogen_bonds_accepted": 1, "angle_from_the_leaving_atom": 89}, {"atoms": "Ge2–Ge4", "group": "GeH₃", "length_ang": 2.44, "bond_order": 0.9, "charge": 0.32, "angle_from_the_leaving_atom": 103}, {"atoms": "Ge2–O10", "group": "OH₂", "length_ang": 2.268, "bond_order": 0.27, "charge": -0.72, "hydrogen_bonds_accepted": 0, "angle_from_the_leaving_atom": 167}]}, {"point": "saddle 2", "what": "Between the two ends of its descents, Ge2–O5 breaks and H20 moves from O7 to O8.", "unstable_mode_per_cm": "507i", "that_mode_mostly_changes": ["O8–H20", "O7–H20"], "free_energy_at_25_C_kJ_per_mol": {"ωB97M-V": 41.6, "PBE0-D3(BJ)": 40.5, "r²SCAN-D4": 36.8, "LC-ωPBE-D3(BJ)": 46.8, "ωB97M-V in C-PCM": 43.8}, "energy_without_thermal_terms_by_ωB97M-V_kJ_per_mol": -25.3, "centre": "Ge2", "centre's_charge": 1.32, "centre's_neighbours": [{"atoms": "Ge2–O5", "group": "OH(Ge), which leaves", "length_ang": 2.32, "bond_order": 0.24, "charge": -0.8, "hydrogen_bonds_accepted": 0}, {"atoms": "Ge2–O1", "group": "OH", "length_ang": 1.811, "bond_order": 0.73, "charge": -0.83, "hydrogen_bonds_accepted": 1, "angle_from_the_leaving_atom": 86}, {"atoms": "Ge2–O3", "group": "OH", "length_ang": 1.806, "bond_order": 0.74, "charge": -0.82, "hydrogen_bonds_accepted": 1, "angle_from_the_leaving_atom": 83}, {"atoms": "Ge2–Ge4", "group": "GeH₃", "length_ang": 2.443, "bond_order": 0.9, "charge": 0.32, "angle_from_the_leaving_atom": 88}, {"atoms": "Ge2–O7", "group": "OH₂", "length_ang": 1.931, "bond_order": 0.53, "charge": -0.74, "hydrogen_bonds_accepted": 0, "angle_from_the_leaving_atom": 171}], "other_changing_bonds": [{"atoms": "O7–H20", "length_ang": 1.174, "bond_order": 0.46}, {"atoms": "O8–H20", "length_ang": 1.248, "bond_order": 0.38}]}, {"point": "the products' complex", "molecules": "Ge₂H₆O₃ + GeH₄O + H₃O⁺ + 2 H₂O", "energy_without_thermal_terms_by_ωB97M-V_kJ_per_mol": -42.3, "centre": "Ge2", "centre's_charge": 1.35, "centre's_neighbours": [{"atoms": "Ge2–O5", "group": "OH(Ge), which leaves", "length_ang": 4.02, "bond_order": 0, "charge": -0.82, "hydrogen_bonds_accepted": 2}, {"atoms": "Ge2–O1", "group": "OH", "length_ang": 1.803, "bond_order": 0.75, "charge": -0.83, "hydrogen_bonds_accepted": 1}, {"atoms": "Ge2–O3", "group": "OH", "length_ang": 1.828, "bond_order": 0.69, "charge": -0.82, "hydrogen_bonds_accepted": 1}, {"atoms": "Ge2–Ge4", "group": "GeH₃", "length_ang": 2.443, "bond_order": 0.91, "charge": 0.31}, {"atoms": "Ge2–O9", "group": "OH", "length_ang": 1.807, "bond_order": 0.74, "charge": -0.84, "hydrogen_bonds_accepted": 1}]}], "barrier": {"range_over_the_methods_kJ_per_mol": 8.0, "that_range_as_percent_of_ωB97M-V's_barrier": 19, "by_ωB97M-V_it_runs": "from the separate reactants to saddle 2", "its_parts_by_ωB97M-V_kJ_per_mol": {"energy_in_a_vacuum": -89.7, "the_continuum": 64.5, "zero_point_energy": 5.6, "thermal_enthalpy": -5.1, "minus_T_times_entropy": 66.4}, "the_same_rise_by_the_structures'_B3LYP-D4_kJ_per_mol": 39.0}, "rates": [{"celsius": 25, "barrier_by_ωB97M-V_kJ_per_mol": 41.6, "log10_of_the_rate_per_second_with_1_mol_per_L_of_etchant": {"ωB97M-V": 5.5, "PBE0-D3(BJ)": 5.2, "r²SCAN-D4": 6.0, "LC-ωPBE-D3(BJ)": 4.6, "ωB97M-V in C-PCM": 5.1}, "log10_of_the_dilute_rate_constant_from_the_separate_reactants_by_ωB97M-V_L_per_mol_s": 5.5}, {"celsius": 80, "barrier_by_ωB97M-V_kJ_per_mol": 53.6, "log10_of_the_rate_per_second_with_1_mol_per_L_of_etchant": {"ωB97M-V": 4.9, "PBE0-D3(BJ)": 4.7, "r²SCAN-D4": 5.4, "LC-ωPBE-D3(BJ)": 4.2, "ωB97M-V in C-PCM": 4.6}}, {"celsius": 160, "barrier_by_ωB97M-V_kJ_per_mol": 70.9, "log10_of_the_rate_per_second_with_1_mol_per_L_of_etchant": {"ωB97M-V": 4.4, "PBE0-D3(BJ)": 4.3, "r²SCAN-D4": 4.9, "LC-ωPBE-D3(BJ)": 3.8, "ωB97M-V in C-PCM": 4.1}}], "net_reaction": {"about": "That bond's reaction with the neutral reagent, between separate molecules in the continuum with no explicit water, each at 1 mol/L but for water, which is pure. Against eight measured equilibria, ωB97M-V's net reactions are 28 kJ/mol (109%) too favourable for the four in which HF replaces a borate's OH, and 6 (47%) off on average for the rest.", "smiles": "O + [OH][Ge]([OH])([GeH3])[O][GeH3] >> [OH][GeH3] + [OH][Ge]([OH])([OH])[GeH3]", "free_energy_at_25_C_kJ_per_mol": {"ωB97M-V": -4.4, "PBE0-D3(BJ)": -4.1, "r²SCAN-D4": -5.1, "LC-ωPBE-D3(BJ)": -2.3, "CCSD(T)": -2.2, "ωB97M-V in C-PCM": -2.5}, "energy_without_thermal_terms_by_ωB97M-V_kJ_per_mol": 12.0}, "starts_in_the_search": 9343, "series": ["Ge–OGeH₃, with GeH₃ or OH on the centre, in which what changes is the number of OH groups on the centre", "Ge(GeH₃)(OH)₂–OGeH₃ with each etchant"], "structures_ang": {"the separate cluster": ["O -1.070 2.349 0.867", "Ge -0.307 0.720 0.735", "O -0.500 0.260 2.472", "Ge 1.981 0.668 -0.117", "O -1.492 -0.248 -0.196", "Ge -1.241 -1.731 -1.219", "H -1.032 2.835 0.029", "H -0.035 -0.566 2.680", "H 2.518 -0.761 0.043", "H 2.806 1.661 0.714", "H 1.949 1.080 -1.596", "H -1.263 -2.951 -0.283", "H 0.112 -1.588 -1.937", "H -2.427 -1.726 -2.193"], "the reactants' complex": ["O -1.365 -1.417 -0.608", "Ge 0.089 -1.350 0.474", "O -0.348 -0.162 1.774", "Ge 0.918 -3.506 1.262", "O 1.211 -0.358 -0.504", "Ge 2.826 0.332 0.028", "O -0.279 2.492 1.299", "O -1.477 2.425 -0.960", "O 0.124 1.132 -2.475", "O -3.196 0.579 -0.522", "H -1.731 -2.313 -0.685", "H -0.907 -0.533 2.475", "H -0.150 -4.093 2.195", "H 2.231 -3.235 2.005", "H 1.136 -4.388 0.026", "H 3.763 0.081 -1.161", "H 3.241 -0.428 1.295", "H 2.588 1.827 0.285", "H -0.277 1.528 1.537", "H 0.555 0.541 -1.801", "H 0.656 2.728 1.193", "H -0.980 2.506 -0.060", "H -2.224 1.733 -0.805", "H -0.819 1.970 -1.610", "H 0.843 1.661 -2.854", "H -3.832 0.457 -1.245", "H -2.595 -0.209 -0.557"], "saddle 1": ["O -0.382 -1.406 -0.767", "Ge 0.763 -0.279 0.043", "O 0.155 1.434 -0.064", "Ge 3.167 -0.638 -0.163", "O 0.095 -0.608 1.732", "Ge 0.954 -0.494 3.371", "O -2.323 -0.473 1.724", "O -2.511 1.176 -0.302", "O -1.700 0.822 -3.055", "O 1.027 0.484 -2.612", "H -0.251 -1.399 -1.728", "H 0.522 1.877 -0.846", "H 3.802 0.734 -0.412", "H 3.655 -1.262 1.151", "H 3.364 -1.586 -1.351", "H 1.568 -1.877 3.613", "H 1.999 0.614 3.212", "H -0.185 -0.147 4.334", "H -1.158 -0.569 1.759", "H -2.524 0.143 0.943", "H -1.560 1.447 -0.202", "H -2.702 -1.342 1.506", "H -3.040 1.974 -0.145", "H -2.098 0.884 -2.161", "H -2.123 0.050 -3.462", "H 1.405 -0.144 -3.246", "H 0.079 0.584 -2.872"], "intermediate 1": ["O -0.414 -1.392 -1.000", "Ge 0.788 -0.313 -0.205", "O 0.118 1.319 0.238", "Ge 3.176 -0.812 -0.148", "O 0.145 -1.010 1.515", "Ge 0.818 -0.583 3.213", "O -2.447 -0.999 1.496", "O -2.537 1.108 -0.312", "O -1.475 1.190 -2.941", "O 1.053 0.683 -2.225", "H -0.390 -1.306 -1.965", "H 0.473 2.014 -0.340", "H 3.530 -1.345 -1.542", "H 3.907 0.500 0.158", "H 3.405 -1.864 0.944", "H 0.954 -1.936 3.914", "H 2.149 0.093 2.885", "H -0.234 0.342 3.825", "H -0.876 -1.070 1.517", "H -2.626 -0.291 0.831", "H -1.616 1.332 -0.025", "H -2.825 -1.808 1.118", "H -3.088 1.860 -0.048", "H -1.664 2.053 -3.339", "H -1.955 1.191 -2.081", "H 1.482 0.129 -2.897", "H 0.147 0.918 -2.585"], "saddle 2": ["O 0.370 -1.343 -0.349", "Ge -1.002 -0.169 -0.210", "O -0.427 1.468 0.292", "Ge -3.229 -0.614 -1.109", "O -0.367 0.547 -2.323", "Ge 1.288 1.044 -3.010", "O -1.295 -0.597 1.650", "O 0.604 -0.459 3.147", "O 2.122 -2.039 1.628", "O 1.189 2.038 2.420", "H 0.627 -1.498 -1.272", "H -0.325 2.059 -0.470", "H -4.068 0.641 -0.838", "H -3.767 -1.832 -0.346", "H -3.090 -0.892 -2.611", "H 2.051 -0.255 -3.296", "H 1.887 1.864 -1.867", "H 0.980 1.858 -4.271", "H -1.753 -1.444 1.781", "H -0.389 -0.546 2.396", "H -0.944 0.178 -3.012", "H 0.925 0.476 2.993", "H 1.278 -1.047 2.699", "H 1.566 -1.811 0.843", "H 3.008 -1.704 1.421", "H 2.101 2.174 2.119", "H 0.659 1.904 1.596"], "the products' complex": ["O -0.892 -0.170 -1.095", "Ge -0.642 1.607 -0.923", "O 1.182 1.722 -0.907", "Ge -1.729 3.090 -2.532", "O -0.098 -2.003 0.758", "Ge -1.216 -3.430 1.014", "O 2.549 -1.967 0.295", "O 2.418 0.492 1.012", "O -1.166 1.725 0.803", "O 0.359 0.109 2.433", "H -0.739 -0.487 -2.000", "H 1.512 2.606 -1.141", "H -1.228 2.674 -3.920", "H -1.307 4.519 -2.173", "H -3.239 2.876 -2.374", "H -2.564 -2.878 1.504", "H -0.491 -4.261 2.078", "H -1.347 -4.164 -0.330", "H 1.572 -2.121 0.413", "H 2.727 -2.121 -0.646", "H -0.426 -1.374 0.068", "H 1.623 0.380 1.683", "H 2.579 -0.464 0.668", "H 2.009 1.009 0.238", "H -1.330 2.639 1.086", "H 0.132 -0.753 2.003", "H -0.248 0.746 1.984"]}, "run_times": ["search by a learned potential (OrbMol-v2) plus a model of solvation (27 atoms): 699 s on 32 vCPUs (AMD EPYC).", "convergence of saddles, with the descents to their ends, by B3LYP-D4 in C-PCM water, in PySCF, 4 runs (27 atoms): 851 to 2,144 s each on 8 vCPUs (AMD EPYC, Intel Xeon).", "relaxation of the lowest candidates by B3LYP-D4 in C-PCM water, in PySCF, 4 runs (14 to 27 atoms): 228 to 694 s each on 8 vCPUs (AMD EPYC).", "vibrations by B3LYP-D4 in C-PCM water, in PySCF, 5 runs (27 atoms): 596 to 840 s each on 32 vCPUs (AMD EPYC).", "def2-TZVPD single points in PySCF, in four functionals in SMD water, and in ωB97M-V also in C-PCM and a vacuum, 7 runs (27 atoms): 500 to 679 s each on 8 vCPUs (AMD EPYC, Intel Xeon).", "search by a learned potential (OrbMol-v2) plus a model of solvation, 3 runs (11 to 14 atoms): 93 to 310 s each on 16 vCPUs (AMD EPYC, Intel Xeon).", "vibrations by B3LYP-D4 in C-PCM water, in PySCF (14 atoms): 234 s on 16 vCPUs (AMD EPYC).", "relaxation of the lowest candidates by B3LYP-D4 in C-PCM water, in PySCF, 4 runs (3 to 13 atoms): 17 to 139 s each on 4 vCPUs (AMD EPYC).", "vibrations by B3LYP-D4 in C-PCM water, in PySCF, 4 runs (3 to 13 atoms): 7 to 210 s each on 4 vCPUs (AMD EPYC, Intel Xeon).", "search by a learned potential (OrbMol-v2) plus a model of solvation, 2 runs (3 to 6 atoms): 10 to 14 s each on 4 vCPUs (AMD EPYC).", "def2-TZVPD single points in PySCF, in four functionals in SMD water, and in ωB97M-V also in C-PCM and a vacuum, 5 runs (3 to 14 atoms): 18 to 258 s each on 4 vCPUs (AMD EPYC)."]}